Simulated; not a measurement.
{"formula": "NpMnCoP2", "space_group": "I-4m2", "property": "band gap", "method": {"name": "HSE06, without phonons or spin–orbit coupling", "program": "dft", "known_error": "In our tests HSE06 closed several narrow gaps, of up to 0.3 eV, and an optical one of 0.75 eV. A zero can also be false where the real crystal has a lower symmetry."}, "notes": ["The run keeps the crystal's symmetry, so it could miss a gap that needs orbitals or charges to order.", "The remaining notes are on the crystal's structure and ground state.", "r²SCAN puts the magnetic metals Cr, Fe and Co too low in energy beside many of their compounds, so one that has been made can seem unstable, most of all where that element is among its competing phases.", "A partly filled 5f shell has several states in r²SCAN, and a calculation can end in one that is up to 0.1 eV per atom above the lowest, with another gap and another ranking of the magnetic orders. In our tests, r²SCAN's volumes for metals with moments on uranium, plutonium or americium ran from 6% too small to 15% too large.", "The ground state's moments on neptunium are the spins alone, without the orbital moments that spin–orbit coupling brings. The real moments on neptunium, and their order, may be quite different, and in many such metals they vanish.", "DFT can miss strong correlation in the 5f bands of neptunium, so the real states at the Fermi level may be quite different.", "r²SCAN can give a metal moments that are too large, or that the real one lacks, and can choose the wrong order."], "caution": "Some of these results are doubtful; see the notes after them.", "structure": {"cell": {"a": 3.785, "c": 10.236}, "sites": [["Np", "2a", 0, 0, 0], ["Mn", "2c", 0, 0.5, 0.25], ["Co", "2d", 0, 0.5, 0.75], ["P", "4e", 0, 0, 0.3587]], "relaxed_in": "r²SCAN", "starting_structure": "a calculated one from the Alexandria database"}, "values": {"band_gap_eV": 0.0}, "ground_state": {"method": "r²SCAN", "program": "dft", "energy_above_hull_meV_per_atom": 134, "band_gap_eV": 0.0, "band_gap_with_spin_orbit_eV": 0.0, "magnetic_order": "antiferromagnetic"}, "notes_on_the_results": {"notes": ["The moments change markedly in HSE06: one on Mn is 2.90 μB, against 0.38 μB in r²SCAN.", "The remaining notes are on the crystal's structure and ground state.", "In its magnetic order, a distortion strains the crystal by up to 0.8% and shifts atoms by up to 0.01 Å, which is averaged out in the structure that is given."]}, "run_times": {"this_property": ["HSE06 single point with band energies (10 atoms, 108 k-points, bands at 10 k-points, spin-polarised): 35 min on 16 vCPUs (Intel Xeon).", "PBEsol+U single point, with its SCF unconverged (10 atoms, 20 k-points, spin-polarised): 84 s on 4 vCPUs (Intel Xeon).", "PBEsol+U single point, 3 runs (10 atoms, 20 k-points, spin-polarised): 7 to 97 s each on 4 vCPUs, summing to 1.9 min.", "PBEsol+U search for the lowest filling of the orbitals (10 atoms, 20 k-points, spin-polarised, light settings): 35 s on 4 vCPUs (Intel Xeon).", "HSE06 single point with band energies, with its SCF unconverged, 6 runs (10 atoms, 108 k-points, bands at 10 k-points, spin-polarised): 61 s to 4.7 min each on 16 vCPUs, summing to 17 min.", "Together these used 14 vCPU-hours."]}}